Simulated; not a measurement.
{"formula": "Zr4NiSi", "space_group": "P4/mcc", "property": "electric field gradients and quadrupole couplings", "method": {"name": "r²SCAN", "program": "dft", "known_error": "In our tests on 74 crystals, none a known magnet or with a U, 83 quadrupole couplings lay typically 10% from the measured ones, but small ones can be far off, and in four salts with nearly degenerate d orbitals Fe's Mössbauer splittings were mostly 1.6 to 3 times too large."}, "notes": ["The gradients are those of the magnetic state, whose order, uneven filling of the orbitals or slight distortion can give a site a gradient or an asymmetry that the structure's symmetry forbids."], "caution": "Some of these results are doubtful; see the notes after them.", "structure": {"cell": {"a": 6.571, "c": 5.274}, "sites": [["Zr", "8m", 0.1565, 0.3363, 0], ["Ni", "2a", 0, 0, 0.25], ["Si", "2c", 0.5, 0.5, 0.25]], "relaxed_in": "r²SCAN", "starting_structure": "a calculated one from the Alexandria database"}, "values": {"sites": null}, "ground_state": {"method": "r²SCAN", "program": "dft", "energy_above_hull_meV_per_atom": 40, "magnetic_order": "antiferromagnetic", "kind_of_order_is_decided_in_this_method": false}, "notes_on_the_results": {"notes": ["The gradients are for atoms at rest. Vzz is the tensor's principal value of largest size, in 10²¹ V/m², and η its asymmetry. C_Q is the size of eQVzz/h, for ⁶¹Ni, which has spin 3/2 and Q = +162 mb (Stone, IAEA, INDC(NDS)-0833, 2021). None is given as a value, since a gradient at Ni didn't settle.", "The gradient at Ni didn't settle, since its Vzz of about +0.37 changes by 0.11 on a coarser mesh of k-points.", "Vzz at other sites: Zr +5.21 (with η = 0.89, so of unsure sign), Si +4.58.", "At another element's site that isn't called unsure, a coarser mesh of k-points may change the gradient by up to a quarter, or by 0.04 × 10²¹ V/m² where it is small.", "The remaining notes are on the crystal's structure and ground state.", "The magnetic order is undecided, since the lowest states are too close to rank with confidence. Only some starts reach its moments, and DFT often gives such a metal moments that the real one lacks, so this one's may not be real."]}, "run_times": {"this_property": ["r²SCAN single point with electric field gradients, 2 runs (24 atoms, spin-polarised): 45 s (192 k-points) and 2.3 min (400 k-points) on 16 vCPUs (Intel Xeon)."]}}